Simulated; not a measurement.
{"formula": "AgInSnSe4", "space_group": "I-4", "property": "electronic permittivity and Born charges", "method": {"name": "HSE06 perturbation theory, with the ions held, on the structure from r²SCAN+rVV10", "program": "dft", "known_error": "In our tests of HSE06 on 19 crystals without moments, the electronic permittivity was typically 2% from the measured one, and at worst 35% too low."}, "notes": ["The indices and the reflectance, at normal incidence, hold well below the gap and above the vibrations, and the polarisability is by Clausius and Mossotti's relation. A single permittivity is a mean over directions, and the single index and the reflectance follow from the mean electronic permittivity. The principal indices are listed lowest first, and the birefringence is their spread.", "Tensors have x along a and y in the plane of a and b, and a Born tensor is that of the atom at its site's listed position, with a row for each direction of the field.", "The structure's stability wasn't tested in HSE06.", "The values leave out spin–orbit coupling.", "The remaining notes are on the crystal's structure and ground state.", "r²SCAN+rVV10 puts Cu's and Ag's filled d levels too high, so such a compound's gap is typically 0.6 to 1.1 eV too narrow, and can close."], "caution": "Some of these results are doubtful; see the notes after them.", "values": {"electronic_permittivity": 7.19, "refractive_index": 2.68, "principal_refractive_indices": [2.671, 2.671, 2.7], "birefringence": 0.028, "reflectance_below_the_gap": 0.209, "electronic_polarisability_Å3_per_formula_unit": 31.3, "electronic_permittivity_tensor": [[7.14, 0, 0], [0, 7.14, 0], [0, 0, 7.29]], "born_charges_e": [{"site": "Ag", "mean": 1.1, "tensor": [[1.18, -0.08, 0], [0.08, 1.18, 0], [0, 0, 0.95]]}, {"site": "In", "mean": 2.9, "tensor": [[2.78, -0.53, 0], [0.53, 2.78, 0], [0, 0, 3.13]]}, {"site": "Sn", "mean": 2.99, "tensor": [[2.86, 0.76, 0], [-0.76, 2.86, 0], [0, 0, 3.26]]}, {"site": "Se", "mean": -1.75, "tensor": [[-2.06, -0.25, -0.63], [-0.17, -1.35, 0.18], [-0.6, 0.37, -1.83]]}]}, "structure": {"cell": {"a": 5.866, "c": 11.311}, "sites": [["Ag", "2a", 0, 0, 0], ["In", "2c", 0, 0.5, 0.25], ["Sn", "2b", 0, 0, 0.5], ["Se", "8g", 0.218, 0.2672, 0.6374]], "relaxed_in": "r²SCAN+rVV10", "starting_structure": "a calculated one from the Materials Project"}, "ground_state": {"method": "r²SCAN+rVV10", "program": "dft", "energy_above_hull_meV_per_atom": 6, "magnetic_order": "none"}, "notes_on_the_results": {"notes": ["Where the gap without exact exchange is narrow or closed, as it is here, HSE06's electronic permittivity can be far off."]}, "run_times": {"this_property": ["HSE06 single point (7 atoms, 4×4×4 k-mesh): 24 s on 16 vCPUs (Intel Xeon).", "HSE06 DFPT permittivity and Born charges with their ground state (7 atoms, 4×4×4 k-mesh, 8×8×8 non-uniform k-mesh for the field's response in a reduced basis, 2×2×2 k-mesh for the exact exchange in that response): 7.0 min on 32 vCPUs (Intel Xeon).", "Together these used 3.8 vCPU-hours."]}}